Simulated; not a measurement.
{"formula": "C14H18Cl4", "space_group": "P2_1/c", "property": "relaxed structure and formation energy", "method": {"name": "r²SCAN+rVV10", "program": "dft", "known_error": "On molecular and organic crystals with hydrogen in our tests, none with a Hubbard U, it put 14 formation energies 0.1 eV per atom below their measured enthalpies, and made volumes 5% too small, on average. Its competing phases and elements may have used any of our builds. Put on one zero, their energies agreed within 0.13 meV per atom in nine of ten, but about one magnetic run in fifty ended in another state."}, "notes": ["The hull is built from a list of measured and predicted phases of these elements, in the same method. Most of those were relaxed by a learned potential and then loosely by DFT, which in a few left the potential's cell as it was.", "The formation energy leaves out zero-point energy, which matters with so much hydrogen.", "The cohesive energy is relative to free atoms, and not to free molecules.", "An organic compound can lie far above the hull and still keep, since its bonds change only over high barriers.", "The groups are judged by their atoms' distances, and leave out bonds to metals.", "A label such as C1 counts that element's sites, in the structure's order.", "The formation energy is relative to graphite, H₂ molecules and Cl₂ molecules.", "Our list of phases has no other structure of this formula, so none was compared.", "In a crystal of molecules, the gap in r²SCAN+rVV10 was typically 35 to 45% narrower than by G₀W₀ in our tests."], "structure": {"cell": {"a": 6.398, "b": 14.456, "c": 8.145, "beta": 106.28}, "sites": [["C", "4e", 0.0241, 0.0146, 0.1723], ["C", "4e", 0.1669, 0.5409, 0.4484], ["C", "4e", 0.194, 0.5265, 0.6225], ["C", "4e", 0.2206, 0.6934, 0.852], ["C", "4e", 0.369, 0.1779, 0.5773], ["C", "4e", 0.4007, 0.555, 0.7524], ["C", "4e", 0.4124, 0.659, 0.7948], ["H", "4e", 0.0425, 0.0262, 0.3073], ["H", "4e", 0.067, 0.6803, 0.7556], ["H", "4e", 0.2334, 0.7332, 0.3828], ["H", "4e", 0.2375, 0.1485, 0.621], ["H", "4e", 0.2976, 0.573, 0.4076], ["H", "4e", 0.3605, 0.1509, 0.4505], ["H", "4e", 0.4057, 0.6973, 0.6773], ["H", "4e", 0.42, 0.5154, 0.87], ["H", "4e", 0.4597, 0.0386, 0.7949], ["Cl", "4e", 0.2027, 0.6351, 0.0448], ["Cl", "4e", 0.3104, 0.2, 0.0496]], "relaxed_in": "r²SCAN+rVV10", "before_relaxation": {"source": "a measured one from the Crystallography Open Database", "space_group": "P2_1/c", "cell": {"a": 6.518, "b": 14.68, "c": 8.433, "beta": 106.33}, "sites": [["C", "4e", 0.0205, 0.0169, 0.1634], ["C", "4e", 0.1637, 0.542, 0.4553], ["C", "4e", 0.1873, 0.5252, 0.6208], ["C", "4e", 0.2135, 0.6892, 0.8444], ["C", "4e", 0.3845, 0.175, 0.5864], ["C", "4e", 0.3901, 0.5527, 0.7505], ["C", "4e", 0.4008, 0.6553, 0.7898], ["H", "4e", 0.0327, 0.0284, 0.2741], ["H", "4e", 0.0828, 0.6782, 0.7571], ["H", "4e", 0.2273, 0.7456, 0.3629], ["H", "4e", 0.2725, 0.1461, 0.6236], ["H", "4e", 0.2733, 0.5705, 0.4236], ["H", "4e", 0.3826, 0.1485, 0.4806], ["H", "4e", 0.3984, 0.6877, 0.6877], ["H", "4e", 0.3999, 0.5188, 0.8511], ["H", "4e", 0.4877, 0.0362, 0.7878], ["Cl", "4e", 0.1955, 0.6342, 0.0302], ["Cl", "4e", 0.3293, 0.206, 0.0596]]}}, "values": {"formation_energy_eV_per_atom": -0.174, "energy_above_hull_meV_per_atom": 92, "cohesive_energy_eV_per_atom": 4.49, "band_gap_eV": 4.57, "gap_is_direct": false, "least_direct_gap_eV": 4.66, "density_g_per_cm3": 1.51, "volume_Å3_per_atom": 10.04, "magnetic_order": "none", "covalent_groups_of_non_metals_per_formula_unit": {"C14H18Cl4": 1}, "dimensions_of_bonding": 0, "is_polar": false, "nearest_neighbours_Å": {"C–H": 1.08, "C–C": 1.39, "C–Cl": 1.81}, "neighbours": {"C1 and C2": "1 H at 1.08 to 1.09 Å and 2 C at 1.39 to 1.40 Å (C–C–C 121°)", "C3": "3 C (2 at 1.40 and 1 at 1.50 Å)", "C4 and C5": "2 H at 1.09 Å (109° apart), 1 C at 1.51 to 1.52 Å and 1 Cl at 1.81 Å (C–C–Cl 112°)", "C6": "2 H at 1.09 Å (107° apart) and 2 C at 1.50 and 1.54 Å (C–C–C 114°)", "C7": "1 H at 1.10 Å and 3 C (1 at 1.51, 1 at 1.52 and 1 at 1.54 Å)", "H1, H2, H3, H4, H5, H6, H7, H8 and H9": "1 C at 1.08 to 1.10 Å", "Cl1 and Cl2": "1 C at 1.81 Å"}, "lowest_mixture_of_other_formulas": [{"formula": "CH4", "space_group": "I-43m", "share_of_atoms": 0.486, "formation_energy_eV_per_atom": -0.258, "structure_is_from": "the Materials Project"}, {"formula": "C", "share_of_atoms": 0.292}, {"formula": "HCl", "space_group": "Cmc2_1", "share_of_atoms": 0.222, "formation_energy_eV_per_atom": -0.632, "structure_is_from": "the Materials Project"}], "energy_above_that_mixture_meV_per_atom": 92}, "measured": ["Measured at 291 K: a = 6.518 Å, b = 14.680 Å, c = 8.433 Å and β = 106.33° (Xi et al., Acta Crystallographica E, 2009; COD 2221036). The relaxed volume is 6.6% smaller. In the measured cell, the relaxed fractional coordinates put every atom but H within 0.16 Å of its measured place, and every H within 0.28 Å. A measured place of H is often rough, above all where it was found with X-rays, which hardly see H and put it too near the atom that it is bonded to."], "notes_on_the_results": {"notes": ["DFT reaches this structure both by itself and after a learned potential has taken the relaxation's first steps. No distortion of lower symmetry was looked for, except any that an order of spins or orbitals brings, so the crystal may be unstable against one.", "Its volume ends 7% smaller than in the measured structure from which it began. The calculation leaves out thermal and zero-point expansion.", "The strongest bonds, judged by their lengths, form separate C₁₄H₁₈Cl₄ groups, and the shortest contact between those is H–H at 2.13 Å. Between atoms other than H it is C–Cl at 3.45 Å.", "No moments survive from a start with parallel spins.", "The band gap is indirect, from Γ to the zone-boundary point k = (0.5, 0, 0). The least direct gap lies at the zone-boundary point k = (0.5, 0, 0). Here k is in the reciprocal axes of the conventional cell."]}, "run_times": {"relaxation_and_ground_state": ["The learned potential PET-MAD, first guess at the structure, which DFT may not use (72 atoms): 27 s on 4 vCPUs (Intel Xeon).", "r²SCAN+rVV10 single point, 2 runs (72 atoms, 12 k-points, spin-polarised): 17 to 43 s each on 16 vCPUs.", "r²SCAN+rVV10 relaxation, 4 runs (72 atoms): from 15 s (12 k-points, 5 steps) to 43 s (60 k-points, 2 steps) on 16 vCPUs, summing to 1.8 min.", "r²SCAN+rVV10 single point with band energies, 2 runs (72 atoms, 12 k-points): 26 s (bands at 22 k-points) and 58 s (bands at 81 k-points) on 16 vCPUs (Intel Xeon).", "Together these used 68 vCPU-minutes."]}}